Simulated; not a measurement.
{"formula": "InAs", "space_group": "P6_3mc", "property": "piezoelectric response", "method": {"name": "r²SCAN+rVV10, from the Berry phases and stresses of strained cells, the Born charges and the vibrations at Γ, at 0 K, with the response to a field in r²SCAN", "program": "dft", "known_error": "In our tests of r²SCAN on three crystals like wurtzite, d₃₃ was 2 to 20% from the measured one, and a soft crystal's coefficients, or those whose electrons' and atoms' parts largely cancel, can be much further off."}, "notes": ["The coefficients are the independent ones of one domain, in Voigt's notation, with x along a and y in the plane of a and b. e is for a held strain, and d for a free crystal."], "caution": "Some of these results are doubtful; see the notes after them.", "values": {"largest_longitudinal_e_C_per_m2": null, "largest_longitudinal_d_pC_per_N": null, "largest_shear_d_pC_per_N": null, "size_of_hydrostatic_d_pC_per_N": null, "largest_longitudinal_g_mV_m_per_N": null, "largest_thickness_coupling_k2_percent": null, "largest_shear_thickness_coupling_k2_percent": null, "largest_clamped_film_e31f_C_per_m2": null, "largest_harvesting_figure_GPa": null, "e_C_per_m2": null, "d_pC_per_N": null}, "structure": {"cell": {"a": 4.291, "c": 7.054}, "sites": [["In", "2b", "1/3", "2/3", 0], ["As", "2b", "1/3", "2/3", 0.3742]], "relaxed_in": "r²SCAN+rVV10", "starting_structure": "a calculated one from the Open Quantum Materials Database"}, "ground_state": {"method": "r²SCAN+rVV10", "program": "dft", "energy_above_hull_meV_per_atom": 7, "magnetic_order": "none"}, "notes_on_the_results": {"notes": ["The numbers that follow are only as calculated, and are too unsure to count as results. In r²SCAN+rVV10 the least direct gap is only 0.18 eV, which is too small for us to rely on the response to a field.", "Piezoelectric stress coefficients, with x along a and y in the plane of a and b: e₁₅ = 0.03, e₃₁ = −0.06 and e₃₃ = −0.07 C/m². Strain coefficients, for a free crystal, as calculated but too unsure to count: d₁₅ = 1.5, d₃₁ = −0.4 and d₃₃ = −0.4 pC/N.", "Elastic constants, with the atoms free and no field: C₁₁ = 101, C₁₂ = 45.2, C₁₃ = 32.7, C₃₃ = 118 and C₄₄ = 22.9 GPa.", "The longitudinal e is largest in size along c, at −0.07 C/m². Of that, −0.95 comes from the electrons with the atoms held, and +0.88 from the atoms' shifts, which follow the vibration at 212 cm⁻¹ (61% As and 39% In, by kinetic energy).", "A plate's most nearly longitudinal thickness vibration has a coupling k² of under 0.1%, however the plate is cut. A shear thickness vibration's k² is under 0.1% in any cut.", "In a film that its substrate holds in the plane, the transverse coefficient e₃₁,f, which is the charge on its faces for a stretch in the plane, is up to 0.06 C/m² in size, with the film's normal along any direction 55° from c. The harvesting figure e₃₁,f²/ε is under 0.1 GPa.", "In size, the largest longitudinal d is 0.4 pC/N, along c. The largest voltage coefficient g of a plate with electrodes on its faces, which is d over the free crystal's permittivity, both along its normal, is 2.7 mV m/N, along any direction 60° from c. The largest shear coefficient of any cut is 1.5 pC/N in size, with the field along any direction normal to c, and the shear in a plane that contains the field. The hydrostatic coefficient, which is the polarisation that an equal pressure on all sides gives, is 1.1 pC/N in size. For a field along the polar axis, in whichever sense gives the larger result, the least of the three principal strain coefficients is 0.4 pC/N. That is no further from zero than its error of 0.8 pC/N, so its sign isn't settled.", "No total e here reaches 0.1 C/m², and two programs' values can differ by 0.02 C/m², so e and the figures that follow from it are rough.", "The remaining notes are on the crystal's structure and ground state.", "The crystal lies 7 meV per atom above another structure of this formula, a measured one (COD 1537448) in space group F-43m.", "In r²SCAN+rVV10, a gap as narrow as this crystal's is often half the real one, or less."]}, "run_times": {"this_property": ["r²SCAN+rVV10 finite-difference Γ-point phonons with their ground state (4 atoms, 486 k-points): 20 s on 16 vCPUs (AMD EPYC).", "r²SCAN DFPT permittivity and Born charges with their ground state (4 atoms, 486 k-points, 3,240-point k-mesh for the field's response in a reduced basis): 4.8 min on 4 vCPUs (AMD EPYC).", "r²SCAN+rVV10 single point with Berry-phase polarisation, 5 runs (4 atoms, 847 k-points): 38 to 73 s each on 4 vCPUs (AMD EPYC), summing to 4.3 min.", "Together these used 42 vCPU-minutes."]}}